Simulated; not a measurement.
{"formula": "KPd2Sb2", "space_group": "C2/m", "property": "optical response and colour of a metal", "method": {"name": "r²SCAN+rVV10", "program": "dft", "known_error": "In our tests on 21 metals, its reflectance near 633 nm missed the measured one by 4 percentage points in the median, but by 19 to 28 in copper, TiN and AuAl₂, and in an earlier test by 38 in VN."}, "notes": ["The spectrum is that of independent particles, without local fields or spin–orbit coupling. The free electrons' damping isn't calculated, but taken as 0.1 eV. The transitions between bands are smeared by 0.1 eV, and their lifetimes, which would smooth peaks and dips, are left out.", "A reflectance is a flat surface's at normal incidence, and the colour is that of its mirror reflection in daylight. They and ε are means over polarisations. The film is free-standing and has that mean ε, and the sunlight is AM1.5G. The sphere is far smaller than the wavelength, and a value for a range is a mean over photon energy.", "The lowest plasmon is taken as the first energy at which ε₁ rises through zero with an ε₂ under 2, or under 5 if that zero is sharp. The strongest peak of energy loss can lie far higher. Over 8 eV ε₁ often grazes zero, so the plasmon can be many eV wide, and another zero could have counted. Its energy hasn't been tested against measurement."], "structure": {"cell": {"a": 6.236, "b": 7.039, "c": 6.174, "beta": 115.92}, "sites": [["K", "2a", 0, 0, 0], ["Pd", "4h", 0, 0.205, 0.5], ["Sb", "4i", 0.3899, 0, 0.7072]], "relaxed_in": "r²SCAN+rVV10", "starting_structure": "a calculated one from the Alexandria database"}, "values": {"unscreened_plasma_energy_of_free_electrons_eV": 4.18, "least_unscreened_plasma_energy_over_polarisations_eV": 3.99, "polarisation_of_plasmon_and_onset": "none, as they are those of the mean ε", "lowest_plasmon_eV": 12.81, "interband_onset_eV": null, "reflectance_percent": {"450 nm": 43, "550 nm": 53, "633 nm": 52, "650 nm": 51}, "permittivity_at_633_nm": {"ε1": -1.5, "ε2": 15}, "interband_ε2": {"0.5 eV": 13, "0.75 eV": 21, "1 eV": 19, "1.25 eV": 17, "1.5 eV": 16, "2 eV": 15, "3 eV": 6.4, "5 eV": 6.0}, "plasmonic_quality_−ε1/ε2_at_633_nm": 0.1, "colour_CIELAB": {"L*": 77, "a*": -4, "b*": 8, "C*": 9}, "sunlight_absorbed_by_an_opaque_piece_percent": 47, "daylight_through_a_10_nm_film_percent": 35, "width_of_hyperbolic_range_eV": 0.0, "absorption_of_a_small_sphere_in_water_um2_per_um3": {"400 to 700 nm": 28, "700 to 1350 nm": 7.8}, "mean_interband_ε2_from_800_to_2500_nm": 18}, "ground_state": {"method": "r²SCAN+rVV10", "program": "dft", "energy_above_hull_meV_per_atom": 1, "magnetic_order": "none"}, "notes_on_the_results": {"notes": ["The free electrons' plasma energy is 4.18 eV (4.4 at 13° from a, 4.2 along b and 4.0 at 39° from c). The mean ε₁ first rises through zero at 1.39 eV, but with an ε₂ of 17 that is too damped to count as a plasmon. The lowest zero that is sharp, or has little loss, is the plasmon at 12.81 eV.", "Up to 8 eV, the mean ε₂ of the transitions between bands has local peaks of 22 at 0.8 eV and 7.0 at 4.4 eV. It is already over 1 at 0.3 eV, the lowest energy that is looked at, so no onset is given. A clear window, in which it stays under 1 just above the plasmon, is looked for only where the plasmon lies under 5 eV.", "At 633 nm, by axis, ε is −3.5 + 14i nearly perpendicular to the ab plane, −2.2 + 14i along b and 1.2 + 17i at 6° from a. Depending on the polarisation, the reflectance runs from 50 to 53%, a contrast of 3 points.", "Between 0.5 and 5 eV, a small sphere of it in water absorbs with its most prominent peak at 3.17 eV, where its cross-section for each volume is 46 μm² per μm³ and ε is −1.4 + 5.4i for the polarisation that absorbs most. By 5 eV that cross-section has risen further, to 63. The sphere's plasmon needs ε₁ near −3.5 and a small ε₂.", "From 6.30 eV to 8 eV, the highest that is looked at, ε₁ is negative for one polarisation and positive for another, and that is the widest of several such stretches. But to count as hyperbolic it has to be larger in size than ε₂ in both, and no such range is 0.05 eV wide. Within that stretch it comes nearest at 6.60 eV, where ε is −0.67 + 3.2i nearly perpendicular to the bc plane and 0.51 + 3.6i at 5° from c."]}, "run_times": {"this_property": ["r²SCAN+rVV10 single point with independent-particle optics (5 atoms, 504 k-points, 252-point k-mesh for the optics, 84 bands, k·p interpolation between the k-points): 30 s on 4 vCPUs (AMD EPYC)."]}}